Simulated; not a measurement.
{"formula": "NaSmTe2", "space_group": "R-3m", "property": "orbital make-up of the electronic states", "method": {"name": "r²SCAN+rVV10, with Löwdin's projections of the states", "program": "our DFT code", "known_error": "In our tests on 61 crystals, our DFT code and VASP agreed within 0.05 eV on a centre and 1 point on a share nine times in ten, but another choice of orbitals often changes a share by 10 to 60% of itself, and typically moves a centre by 0.1 eV, or by 0.3 for an early metal's d and 0.7 for a metal's p."}, "notes": ["Our DFT code projects the states on free atoms' orbitals, made orthogonal by Löwdin's method, and our own script averages over energy, so counts and shares are approximate.", "A shell's centre is the mean energy of the middle 80% of its filled states, over all its element's atoms, and its marks are the means around their 10% and 90% points. Its count includes its share of the bonds, so a formally empty shell has one too.", "Energies are from the valence-band top, and states are counted down to −17 eV. A shell may have gaps between its marks, so its centre is a mean and needn't be a level. Weight in a distant band can pull a mark far out, and the centre too.", "The shares of the highest filled and the lowest empty state are means over any states that are degenerate with them. Those within 0.3 eV can differ, since a flatter band nearby can outweigh that state.", "The rest of the states lies in shells that aren't named, such as most elements' outer s, or in no orbital, as between the atoms. Most metals' empty p shells aren't projected on, so their neighbours' counts and shares take in part of that weight.", "The d shell of Sm is wide enough to take in part of the neighbours' states, so its weight in the filled states can be too high.", "These states are calculated without spin–orbit coupling, which would split Te 5p.", "The remaining notes are on the crystal's structure and ground state.", "Sm is calculated as trivalent, with its 4f electrons held in the core, so their moment and levels are left out. Its PAW file is pslibrary's, regenerated with an added f projector that was set by agreement with VASP.", "Sm's empty 4f level may really lie below the conduction band, and narrow the gap.", "The gap in r²SCAN+rVV10 is typically 20 to 30% too narrow, by our tests.", "With spin–orbit coupling a gap in r²SCAN+rVV10 is usually too narrow, so it needn't be nearer the real one than the gap without.", "The ground state's values with spin–orbit coupling are our DFT code's without it, plus the changes that VASP finds in r²SCAN, since our DFT code can't add it with our PAW files that hold 4f electrons in the core."], "caution": "The crystal's structure or ground state is in some doubt; see the notes after the results.", "structure": {"cell": {"a": 4.469, "c": 22.27}, "sites": [["Na", "3a", 0, 0, 0], ["Sm", "3b", 0, 0, 0.5], ["Te", "6c", 0, 0, 0.2467]], "relaxed_in": "r²SCAN+rVV10", "starting_structure": "a calculated one from the Materials Project"}, "values": {"filled_shells": {"Sm 5d": {"electrons_per_atom": 1.9, "centre_eV": null, "lower_mark_eV": null, "upper_mark_eV": -1.1}, "Te 5s": {"electrons_per_atom": 1.7, "centre_eV": -10.17, "lower_mark_eV": -10.5, "upper_mark_eV": -9.7}, "Te 5p": {"electrons_per_atom": 4.8, "centre_eV": -1.73, "lower_mark_eV": -2.9, "upper_mark_eV": -0.7}}, "shares_within_0.3_eV_of_the_valence_band_top_percent": {"Te 5p": 95, "Sm 5d": 3, "the rest": 1}, "shares_within_0.3_eV_of_the_conduction_band_bottom_percent": {"Sm 5d": 81, "Te 5p": 9, "the rest": 9}, "shares_of_the_highest_filled_state_percent": {"Te 5p": 99, "the rest": 1}, "shares_of_the_lowest_empty_state_percent": {"Sm 5d": 83, "Te 5p": 7, "the rest": 9}}, "ground_state": {"method": "r²SCAN+rVV10", "program": "our DFT code", "energy_above_hull_meV_per_atom": 0, "magnetic_order_without_4f_moments": "none"}, "notes_on_the_results": {"notes": ["Part of Sm 5d lies far down, among the s bands, which pull its lower mark down to −8.3 eV, and can pull its centre too, which comes out at −2.40 eV, so neither is given as a value.", "The remaining notes are on the crystal's structure and ground state.", "The ground state's band edges weren't searched for again with spin–orbit coupling, so its gap with that may be too wide."]}, "run_times": {"this_property": ["Our DFT code, r²SCAN+rVV10 single point with density of states (4 atoms, 7×7×7 k-mesh, 15×15×15 k-mesh for the density of states): 12 s on 16 vCPUs (AMD EPYC)."]}}